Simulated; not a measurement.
{"formula": "GaCrTe3", "space_group": "Pnma", "property": "relaxed structure and formation energy", "method": {"name": "r²SCAN+rVV10", "program": "dft"}, "notes": ["A learned potential took the relaxation's first steps, and DFT finished it. No distortion of lower symmetry was looked for, except any that an order of spins or orbitals brings, so the crystal may be unstable against one.", "The values with spin–orbit coupling rest on a further run, with no atom moved and the spins started along c. All the others leave it out.", "The hull is built from a list of measured and predicted phases of these elements, in the same method. Most of those were relaxed by a learned potential and then loosely by DFT, which in a few left the potential's cell as it was.", "In our tests the cohesive energies of 22 transition metals missed by 0.4 eV per atom on average, and a compound carries its elements' errors in proportion.", "A label such as Te1 counts that element's sites, in the structure's order.", "Our list of phases has no other structure of this formula, so none was compared.", "Its band edges weren't searched for again with spin–orbit coupling, so its gap with that may be too wide. Its two gaps alone don't show whether spin–orbit coupling has inverted the bands.", "Without a U, the gap in r²SCAN+rVV10 of a compound with moments on an open d shell can be several times too narrow.", "With spin–orbit coupling a gap in r²SCAN+rVV10 is usually too narrow, unless the bands are inverted, so it needn't be nearer the real one than the gap without.", "r²SCAN+rVV10 can choose the wrong magnetic order, or give one to a crystal that really has none."], "caution": "Some of these results are doubtful; see the notes after them.", "structure": {"cell": {"a": 10.938, "b": 4.053, "c": 13.34}, "sites": [["Ga", "4c", 0.2285, 0.25, 0.2052], ["Cr", "4c", 0.404, 0.25, 0.8883], ["Te", "4c", 0.2692, 0.25, 0.3961], ["Te", "4c", 0.4187, 0.25, 0.6764], ["Te", "4c", 0.4268, 0.25, 0.0942]], "relaxed_in": "r²SCAN+rVV10", "before_relaxation": {"source": "a guess, made by putting other elements into another crystal's structure, and relaxing or resizing it with learned potentials", "space_group": "Pnma", "cell": {"a": 11.128, "b": 4.093, "c": 13.538}, "sites": [["Ga", "4c", 0.232, 0.25, 0.2075], ["Cr", "4c", 0.4044, 0.25, 0.8899], ["Te", "4c", 0.2652, 0.25, 0.397], ["Te", "4c", 0.4128, 0.25, 0.6819], ["Te", "4c", 0.4271, 0.25, 0.095]]}}, "values": {"formation_energy_eV_per_atom": -0.42, "energy_above_hull_meV_per_atom": 0, "cohesive_energy_eV_per_atom": 3.28, "band_gap_eV": 0.44, "gap_is_direct": false, "least_direct_gap_eV": 0.48, "density_g_per_cm3": 5.67, "volume_Å3_per_atom": 29.57, "magnetic_order": "ferromagnetic", "kind_of_order_is_decided_in_this_method": false, "net_moment_μB_per_formula_unit": 3.0, "formation_energy_with_spin_orbit_eV_per_atom": -0.412, "band_gap_with_spin_orbit_eV": 0.17, "dimensions_of_bonding": 3, "is_polar": false, "nearest_neighbours_Å": {"Ga–Te": 2.58, "Cr–Te": 2.75}, "neighbours": {"Ga": "4 Te (1 at 2.58, 2 at 2.62 and 1 at 2.63 Å) [GaTe₄ tetrahedron, angles 102 to 115°]", "Cr": "6 Te at 2.75 to 2.83 Å [CrTe₆ octahedron, angles 82 to 95°]", "Te1": "1 Ga at 2.58 Å and 2 Cr at 2.78 Å", "Te2": "2 Ga at 2.62 Å and 1 Cr at 2.83 Å", "Te3": "1 Ga at 2.63 Å and 3 Cr (2 at 2.75 and 1 at 2.76 Å)"}, "shortest_distances_of_other_pairs_Å": {"Ga–Cr": 3.49}, "lowest_mixture_of_other_formulas": [{"formula": "Cr2Te3", "space_group": "P-31c", "share_of_atoms": 0.5, "formation_energy_eV_per_atom": -0.454, "structure_is_from": "the Materials Project"}, {"formula": "Ga2Te3", "space_group": "Cc", "share_of_atoms": 0.5, "formation_energy_eV_per_atom": -0.382, "structure_is_from": "the Materials Project"}], "energy_above_that_mixture_meV_per_atom": -2}, "notes_on_the_results": {"notes": ["Through its 4 Te, Ga shares edges with 2 Cr, and corners with 2 Ga (Ga–Te–Ga 102°) and 3 Cr. Through its 6 Te, Cr shares edges with 2 Ga and 4 Cr, and corners with 3 Ga.", "The formation energy is relative to α-Ga, antiferromagnetic bcc Cr and trigonal Te.", "The relaxed crystal is itself among the listed phases, one built by analogy with a form of GaCrSe₃.", "The magnetic order is undecided, since the lowest states are too close to rank with confidence.", "The gap depends on the order: in r²SCAN+rVV10 and on the same k-points, another state, with opposed spins and no net moment, has a gap that is 0.12 eV wider.", "The band gap is indirect, from a point near k = (0, 0.04, 0) to the zone-boundary point k = (0, 0.5, 0). Both edges of the gap belong to the majority spin. The least direct gap within one spin lies at Γ. Here k is in the reciprocal axes of the conventional cell."], "on_the_method": {"known_error": "On compounds with a large volume per atom in our tests, it missed measured formation enthalpies by 0.06 eV per atom and volumes by 1.7% on average. Its competing phases and elements may have used any of our builds. Put on one zero, their energies agreed within 0.13 meV per atom in nine of ten, but about one magnetic run in fifty ended in another state."}}, "run_times": {"relaxation_and_ground_state": ["The learned potential PET-OMat, first guess at the structure, which DFT may not use (20 atoms): 14 s on 4 vCPUs (AMD EPYC).", "r²SCAN+rVV10 single point (20 atoms, 20 k-points, spin-polarised): 36 s on 4 vCPUs (AMD EPYC).", "r²SCAN+rVV10 single point, 19 runs (spin-polarised): from 12 s (20 atoms, 40 k-points, light settings) to 73 s (80 atoms, 16 k-points, light settings) on 16 vCPUs (AMD EPYC), summing to 8.3 min.", "r²SCAN+rVV10 relaxation (20 atoms, 40 k-points, spin-polarised, 6 steps): 30 s on 16 vCPUs (AMD EPYC).", "r²SCAN+rVV10 single point with band energies, 4 runs (20 atoms, spin-polarised): from 21 s (20 k-points, bands at 15 k-points) to 70 s (80 k-points, bands at 78 k-points) on 16 vCPUs (AMD EPYC), summing to 2.6 min.", "r²SCAN+rVV10+SOC single point with band energies (20 atoms, 20 k-points, bands at 15 k-points): 55 s on 16 vCPUs (AMD EPYC).", "Together these used 3.4 vCPU-hours."]}}